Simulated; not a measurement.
{"formula": "Hf6In2N", "space_group": "Fm-3m", "property": "optical response and colour of a metal", "method": {"name": "r²SCAN", "program": "dft", "known_error": "In our tests on 21 metals, its reflectance near 633 nm missed the measured one by 4 percentage points in the median, but by 19 to 28 in copper, TiN and AuAl₂, and in an earlier test by 38 in VN."}, "notes": ["The spectrum is that of independent particles, without local fields or spin–orbit coupling. The free electrons' damping isn't calculated, but taken as 0.1 eV. The transitions between bands are smeared by 0.1 eV, and their lifetimes, which would smooth peaks and dips, are left out.", "A reflectance is a flat surface's at normal incidence, and the colour is that of its mirror reflection in daylight. They and ε are means over polarisations. The film is free-standing and has that mean ε, and the sunlight is AM1.5G. The sphere is far smaller than the wavelength, and a value for a range is a mean over photon energy. The dip is the lowest clear local minimum from 390 to 750 nm, and its place is only rough.", "The lowest plasmon is taken as the first energy at which ε₁ rises through zero with an ε₂ under 2, or under 5 if that zero is sharp. The strongest peak of energy loss can lie far higher. Over 8 eV ε₁ often grazes zero, so the plasmon can be many eV wide, and another zero could have counted. Its energy hasn't been tested against measurement."], "structure": {"cell": {"a": 8.884}, "sites": [["Hf", "24e", 0.2553, 0, 0], ["In", "8c", 0.25, 0.25, 0.25], ["N", "4a", 0, 0, 0]], "relaxed_in": "r²SCAN", "starting_structure": "a calculated one from the Alexandria database"}, "values": {"unscreened_plasma_energy_of_free_electrons_eV": 2.14, "lowest_plasmon_eV": 14.88, "interband_onset_eV": null, "reflectance_percent": {"450 nm": 47, "550 nm": 47, "633 nm": 49, "650 nm": 51}, "permittivity_at_633_nm": {"ε1": 1.7, "ε2": 17}, "dip_in_reflectance": {"wavelength_nm": 440, "reflectance_percent": 47}, "interband_ε2": {"0.5 eV": 52, "0.75 eV": 61, "1 eV": 36, "1.25 eV": 27, "1.5 eV": 31, "2 eV": 17, "3 eV": 15, "5 eV": 9.1}, "colour_CIELAB": {"L*": 75, "a*": 1, "b*": 1, "C*": 2}, "sunlight_absorbed_by_an_opaque_piece_percent": 45, "daylight_through_a_10_nm_film_percent": 27, "absorption_of_a_small_sphere_in_water_um2_per_um3": {"400 to 700 nm": 15, "700 to 1350 nm": 5.1}, "mean_interband_ε2_from_800_to_2500_nm": 41}, "ground_state": {"method": "r²SCAN", "program": "dft", "energy_above_hull_meV_per_atom": 71, "magnetic_order": "none"}, "notes_on_the_results": {"notes": ["The mean ε₁ first rises through zero at 0.32 eV, but with an ε₂ of 60 that is too damped to count as a plasmon. The lowest zero that is sharp, or has little loss, is the plasmon at 14.88 eV.", "Up to 8 eV, the mean ε₂ of the transitions between bands has local peaks of 59 at 0.7 eV, 10 at 5.2 eV and 11 at 6.4 eV. It is already over 1 at 0.3 eV, the lowest energy that is looked at, so no onset is given. A clear window, in which it stays under 1 just above the plasmon, is looked for only where the plasmon lies under 5 eV.", "Between 0.5 and 5 eV, a small sphere of it in water absorbs with its most prominent peak at 4.60 eV, where its cross-section for each volume is 50 μm² per μm³ and ε is 0.83 + 7.3i. The sphere's plasmon needs ε₁ near −3.5 and a small ε₂."]}, "run_times": {"this_property": ["r²SCAN single point with independent-particle optics (9 atoms, 7×7×7 k-mesh, 175 bands, k·p interpolation between the k-points): 48 s on 4 vCPUs (AMD EPYC)."]}}